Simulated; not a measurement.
{"formula": "Sc(NH3)2Cl3", "space_group": "P-1", "property": "band gap", "method": {"name": "HSE06, without phonons or spin–orbit coupling, but for the values that name the coupling", "program": "dft", "known_error": "In our tests on crystals of molecules or rare-gas atoms, HSE06's gap was 2 to 4.6 eV narrower than our G₀W₀'s and 3.8 narrower than one measured band gap, though 0.3 above one edge of absorption."}, "notes": ["HSE06's band edges were sought on its k-mesh, at points where the ground state's bands lie at or near their edges, and where its own levels pointed to a narrower gap. So a place that symmetry doesn't fix is usually taken from those bands, and is only rough.", "Coordinates of k are in the reciprocal axes of the conventional cell."], "structure": {"cell": {"a": 6.833, "b": 9.517, "c": 10.744, "alpha": 105.27, "beta": 91.35, "gamma": 109.06}, "sites": [["Sc", "2i", 0.1638, 0.2897, 0.1904], ["Sc", "2i", 0.3186, 0.7214, 0.3027], ["N", "2i", 0.1639, 0.2984, 0.4044], ["N", "2i", 0.1908, 0.3175, 0.9874], ["N", "2i", 0.3615, 0.0989, 0.6506], ["N", "2i", 0.3839, 0.1554, 0.1665], ["H", "2i", 0.0171, 0.2836, 0.4305], ["H", "2i", 0.0645, 0.2439, 0.9228], ["H", "2i", 0.2082, 0.2139, 0.4249], ["H", "2i", 0.2042, 0.4273, 0.9865], ["H", "2i", 0.2588, 0.4018, 0.4651], ["H", "2i", 0.2468, 0.1463, 0.6651], ["H", "2i", 0.3196, 0.2985, 0.9508], ["H", "2i", 0.3115, 0.0381, 0.1409], ["H", "2i", 0.3358, 0.026, 0.7078], ["H", "2i", 0.3269, 0.03, 0.5568], ["H", "2i", 0.4792, 0.1849, 0.251], ["H", "2i", 0.4805, 0.1777, 0.0976], ["Cl", "2i", 0.0126, 0.5124, 0.7586], ["Cl", "2i", 0.1371, 0.9074, 0.3429], ["Cl", "2i", 0.1473, 0.9305, 0.8711], ["Cl", "2i", 0.3385, 0.7195, 0.5313], ["Cl", "2i", 0.3367, 0.7275, 0.0762], ["Cl", "2i", 0.4984, 0.479, 0.7441]], "relaxed_in": "r²SCAN+rVV10", "starting_structure": "a measured one from the Crystallography Open Database"}, "values": {"band_gap_eV": 5.51, "gap_type": "indirect, but nearly direct", "valence_top_at": "near k = (0.07, 0.37, 0.24)", "conduction_bottom_at": "zone-boundary point k = (0, 0.5, 0)", "least_direct_gap_eV": 5.52, "least_direct_gap_at": "zone-boundary point k = (0, 0.5, −0.5)", "band_gap_with_spin_orbit_eV": 5.5}, "ground_state": {"method": "r²SCAN+rVV10", "program": "dft", "energy_above_hull_meV_per_atom": 0, "band_gap_eV": 4.37, "magnetic_order": "none"}, "notes_on_the_results": {"notes": ["At their nearest, the two edges' k-points lie 0.16 Å⁻¹ apart.", "The gap with spin–orbit coupling is HSE06's, less the 0.01 eV that the coupling takes from the gap in r²SCAN on this structure."]}, "run_times": {"this_property": ["HSE06 single point with band energies (48 atoms, 12 k-points, bands at 8 k-points): 26 s on 32 vCPUs (AMD EPYC).", "r²SCAN single point, 2 runs (48 atoms): 7 s (16 k-points) and 18 s (72 k-points) on 16 vCPUs (AMD EPYC).", "r²SCAN single point with band energies, 2 runs (48 atoms, 16 k-points): 17 s (bands at 45 k-points) and 23 s (bands at 77 k-points) on 16 vCPUs (AMD EPYC).", "r²SCAN+SOC single point with band energies (48 atoms, 16 k-points, with a search for the band edges over many further k-points): 28 s on 16 vCPUs (AMD EPYC).", "Together these used 39 vCPU-minutes.", "Of these, the runs added for a study of the band edges with spin–orbit coupling (methods run: r²SCAN, r²SCAN+SOC) used 25 vCPU-minutes.", "A calculation may also rest on runs that weren't added for it."]}}